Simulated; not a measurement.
{"formula": "Y10CoAl3", "space_group": "P6_3/mmc", "property": "electric field gradients and quadrupole couplings", "method": {"name": "r²SCAN", "program": "dft", "known_error": "In our tests on 74 crystals, none a known magnet or with a U, 83 quadrupole couplings lay typically 10% from the measured ones, but small ones can be far off, and in four salts with nearly degenerate d orbitals Fe's Mössbauer splittings were mostly 1.6 to 3 times too large."}, "notes": ["The gradients are for atoms at rest. Vzz is the tensor's principal value of largest size. A coupling is the size of eQVzz/h, for the isotope's tabulated quadrupole moment Q (Stone, IAEA, INDC(NDS)-0833, 2021). A site's number counts its element's sites in the structure's order.", "The gradients are those of the magnetic state, whose order, uneven filling of the orbitals or slight distortion can give a site a gradient or an asymmetry that the structure's symmetry forbids. Where it makes a site's atoms differ, the largest is given. An NQR line leaves out the hyperfine field of that order, which would split it.", "The remaining notes are on the crystal's structure and ground state.", "r²SCAN puts the magnetic metals Cr, Fe and Co too low in energy beside many of their compounds, so one that has been made can seem unstable, most of all where that element is among its competing phases.", "r²SCAN can give a metal moments that are too large, or that the real one lacks, and can choose the wrong order."], "caution": "Some of these results are doubtful; see the notes after them.", "structure": {"cell": {"a": 9.597, "c": 9.586}, "sites": [["Y", "2a", 0, 0, 0], ["Y", "6h", 0.5421, 0.0842, 0.25], ["Y", "12k", 0.2092, 0.4184, 0.0638], ["Co", "2c", "1/3", "2/3", 0.25], ["Al", "6h", 0.8867, 0.7734, 0.25]], "relaxed_in": "r²SCAN", "starting_structure": "a calculated one from the Materials Cloud three-dimensional crystals database, as copied in the data set Massive Atomic Diversity"}, "values": {"sites": {"Y1": {"Vzz_1e21_V_per_m2": -3.84, "asymmetry": 0.0}, "Y2": {"Vzz_1e21_V_per_m2": -1.95, "asymmetry": 0.93}, "Y3": {"Vzz_1e21_V_per_m2": -5.13, "asymmetry": 0.18}, "Co": {"Vzz_1e21_V_per_m2": 6.8, "asymmetry": 0.0, "isotope": "59Co", "quadrupole_coupling_size_MHz": 69.0, "highest_NQR_line_MHz": 14.8}, "Al": {"Vzz_1e21_V_per_m2": -1.37, "asymmetry": 0.9, "Vzz_axis": "along c", "isotope": "27Al", "quadrupole_coupling_size_MHz": 4.85, "highest_NQR_line_MHz": 1.3}}}, "ground_state": {"method": "r²SCAN", "program": "dft", "energy_above_hull_meV_per_atom": 14, "magnetic_order": "ferrimagnetic"}, "notes_on_the_results": {"notes": ["By Löwdin's projections, Al's p orbital along the axis of Vzz holds 0.95 electrons, and the two across it 0.81 each on average. These counts move charge from anions to cations, so they compare only between sites with like neighbours, and to about 0.03 electron. In our tests an imbalance of under 0.2 electron followed the gradient poorly.", "At Y1, Y2, Y3 and Co, a coarser mesh of k-points may change the gradient by up to a quarter, or by 0.04 × 10²¹ V/m² where it is small.", "Where the asymmetry is near 1, Vzz's sign and axis say little."]}, "run_times": {"this_property": ["r²SCAN single point with electric field gradients, 3 runs (28 atoms, spin-polarised): from 74 s (5×5×5 k-mesh) to 3.0 min (6×6×6 k-mesh) on 16 vCPUs (AMD EPYC), summing to 6.2 min.", "r²SCAN single point (28 atoms, 6×6×6 k-mesh, spin-polarised): 2.9 min on 16 vCPUs (AMD EPYC).", "Together these used 2.4 vCPU-hours."]}}